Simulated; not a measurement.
{"material": "amorphous SiO₂/largely crystalline HfO₂ with an oxide layer of 50% Al and 50% Tm", "family": "dipole layers between amorphous silica and largely crystalline hafnia", "design": {"dopant": "Tm", "codopant": "Al", "share": 50}, "added_cations_1e14_per_cm2": {"Al": 3.63, "Tm": 3.63}, "method": "Learned potentials made this structure. NEP89 quenched the two films, and PET-MAD relaxed them, and then, with every mass set to 25 u, melted the middle of the stack at 5000 K, held it at 3200 K for 4.5 ps, cooled it to 1400 K in 9 ps and then to 100 K, and relaxed it. r²SCAN in our DFT code at 500 eV (PAW, Γ point, dipole correction) then relaxed it for up to 12 steps, towards 0.12 eV/Å. Atoms tagged 0 stayed where the potentials put them, and those tagged 2 moved as one body. The undoped stacks' and crystalline oxides' values were calculated beforehand in our DFT code, with the same PAW files. A threshold shift is the vacuum step of a blank, which is the same stack with a layer of HfO₂, less this stack's. The learned potential is poor for open 4f shells, so it melted Lu in place of Tm, and only the DFT relaxation tells the two apart. There Tm is trivalent, with its 4f electrons held in the core, so their levels are left out of the gap.", "check_against_measurements": "This method missed its check: for six elements, differences between mean shifts were 0.32 V off, where 0.25 was allowed and predicting no change gives 0.44. That supports a large change's direction, and not its size. The other quantities are unchecked. Measured with Al alone, in other stacks: +40 mV for each 10¹⁴/cm² (Suarez-Segovia et al., IEEE Electron Device Letters), and +0.12 V for 0.56 nm of its oxide (Zheng et al., IEEE Transactions on Electron Devices, 2022). No measured shift was compared for Tm.", "limits": "There is no silicon channel, gate metal or fixed charge, and the layer was put at the interface by hand. The potentials have no explicit long-range electrostatics. PET-MAD's energies favour large dipoles more than r²SCAN's do, so it probably exaggerates differences between layers. The slab's free faces can set its gap. The melt's height is fixed by an assumed volume for each oxide, which the added thickness mostly repeats.", "note": "This is one small glass. Its step scatters from glass to glass by 0.6 to 1.2 V, depending on the layer, so only the mean of many is a prediction. A state's shares are as our DFT code divides it among the atoms, and another division would give other shares.", "caution": "Some of these results are doubtful; see the notes after them.", "zero_of_the_shifts": "The blank only adds HfO₂ to HfO₂, which should shift nothing, yet its vacuum step lies 0.26 ± 0.05 V from that of the stack with no layer, for an unknown cause. So the zero of these shifts is unsure by about that much, and those from the blank were mostly more negative than the measured ones. This layer's mean shift is negative from the blank and positive from the stack with no layer, so the calculation doesn't show which way it moves a threshold.", "threshold_shift_of_all_cells_V": {"mean": -0.088, "standard_error": 0.086, "cells": 127, "mean_from_the_stack_with_no_layer": 0.173}, "r2SCAN": {"vacuum_step_hafnia_less_silica_eV": 0.245, "slab_gap_eV": 3.458, "highest_filled_state_shares": {"O": 0.95, "Si": 0.0, "Hf": 0.05, "Al": 0.0, "Tm": 0.0}, "lowest_empty_state_shares": {"O": 0.69, "Si": 0.23, "Hf": 0.0, "Al": 0.05, "Tm": 0.02}, "threshold_shift_V": -1.536, "largest_force_left_eV_per_angstrom": 0.044, "dopants": {"Al": {"effective_coordination_number": 3.83, "oxygen_bond_angstrom": 1.781, "share_of_its_oxygens_on_Si": 0.62, "share_of_its_oxygens_on_Hf": 0.38}, "Tm": {"effective_coordination_number": 5.26, "oxygen_bond_angstrom": 2.209, "share_of_its_oxygens_on_Si": 0.47, "share_of_its_oxygens_on_Hf": 0.63}}, "Si_O_Si_bridges": 40, "oxygens_on_one_Si": 16, "O_O_bonds": 0}, "structure_from_the_learned_potentials": {"cell_angstrom": [10.5, 10.5, 29.0], "elements": "O Si O Si O O O Si Si Si Si O O O O O O O Si O O O O O O O O Si Si O O O Si Si Si Si O O O O O Si O Si Si O O Si O O O Si Si Si O O Si O O O O O O O O O O Si Si O O Si O O O Hf Hf O O O O Hf Hf O O Hf O O O Hf Hf O Hf O O O O O O Hf Hf Hf O Hf Hf O O O O O O O O O Hf Hf Hf O O O O Hf Hf O O O Hf O O Hf O Hf Hf O Hf O O O O Hf O O O O O O O Al O O Tm Al Tm Al Tm O O O O O Tm O O Al", "tags": "00011100100010000111001100100010110000110000111000011111110011111011111012211122112222122111112111222211121111111112222122222211112121212212222211111111111111111111", "positions_angstrom": [[5.39, 8.342, 6.035], [2.246, 3.444, 6.119], [2.34, 6.485, 8.103], [2.065, 3.03, 14.426], [9.122, 5.251, 10.878], [0.596, 7.906, 12.42], [1.194, 2.421, 5.401], [0.856, 8.887, 6.617], [7.779, 4.563, 10.312], [4.861, 2.137, 6.733], [2.404, 6.354, 6.474], [0.125, 1.775, 7.726], [9.844, 10.11, 10.46], [1.341, 10.381, 6.18], [5.27, 7.155, 8.35], [6.27, 3.005, 6.745], [5.158, 4.375, 8.594], [3.146, 3.672, 10.198], [0.484, 0.703, 10.991], [3.117, 8.762, 12.954], [3.773, 2.955, 5.826], [7.704, 4.504, 8.629], [8.446, 8.287, 12.454], [4.0, 5.488, 11.853], [3.962, 6.274, 6.105], [1.108, 8.76, 8.215], [2.373, 7.948, 10.431], [6.443, 4.4, 7.598], [5.823, 9.786, 6.648], [7.312, 9.922, 6.06], [7.347, 0.529, 10.309], [1.628, 7.661, 5.879], [5.539, 5.529, 12.393], [7.185, 5.29, 16.954], [0.986, 2.712, 8.706], [5.941, 8.342, 9.206], [6.418, 5.698, 6.606], [5.719, 9.681, 8.277], [10.286, 1.591, 12.115], [10.404, 9.876, 13.859], [4.353, 1.982, 8.284], [0.433, 1.247, 6.223], [5.031, 0.62, 6.175], [8.786, 10.09, 6.612], [9.826, 8.396, 13.391], [6.208, 1.111, 12.506], [1.66, 10.233, 11.54], [1.553, 7.498, 9.116], [9.752, 8.802, 6.349], [9.444, 0.815, 5.76], [1.853, 4.984, 5.784], [2.788, 4.395, 11.627], [0.143, 5.207, 10.314], [1.924, 8.655, 11.85], [1.457, 1.486, 14.368], [2.722, 3.36, 12.877], [6.689, 1.768, 11.118], [5.312, 2.417, 10.547], [0.121, 3.906, 9.353], [8.699, 10.322, 8.228], [7.654, 8.417, 9.682], [6.692, 5.719, 11.051], [5.962, 6.989, 13.084], [0.263, 6.629, 9.563], [1.268, 1.648, 9.907], [2.088, 3.343, 7.718], [1.338, 5.077, 11.404], [8.422, 9.966, 9.738], [4.449, 3.137, 9.403], [7.647, 3.096, 10.965], [9.013, 1.705, 14.835], [5.295, 6.881, 6.748], [6.338, 0.363, 20.007], [7.849, 0.522, 23.595], [7.521, 9.272, 21.782], [5.534, 5.7, 19.355], [4.287, 8.972, 19.59], [7.494, 2.317, 18.65], [10.29, 0.527, 23.544], [4.992, 9.279, 21.585], [9.634, 7.576, 14.747], [2.933, 7.244, 17.139], [1.158, 4.022, 22.07], [2.598, 4.021, 23.597], [5.039, 7.527, 23.544], [8.994, 5.773, 23.17], [10.063, 4.18, 19.291], [7.849, 4.022, 23.599], [2.271, 2.272, 21.782], [5.521, 2.244, 19.457], [5.318, 0.105, 16.264], [3.84, 0.566, 19.741], [2.544, 0.779, 18.321], [0.984, 0.636, 19.747], [2.599, 0.522, 23.596], [4.143, 3.961, 19.236], [10.246, 9.174, 17.367], [6.211, 1.82, 15.558], [7.521, 2.274, 21.783], [3.743, 5.772, 23.171], [3.744, 9.271, 23.17], [6.408, 4.024, 22.072], [3.224, 10.446, 16.552], [9.6, 6.21, 19.335], [7.378, 9.528, 18.873], [2.271, 9.272, 21.782], [2.024, 2.675, 17.699], [5.599, 4.874, 17.325], [7.327, 0.055, 17.097], [8.764, 8.09, 19.333], [5.906, 4.26, 13.219], [9.882, 2.124, 17.53], [1.615, 8.077, 15.861], [0.94, 3.974, 14.998], [9.34, 2.172, 19.409], [1.157, 0.523, 22.071], [8.995, 2.273, 23.172], [10.29, 4.028, 23.541], [10.244, 2.28, 21.586], [6.127, 7.714, 19.964], [7.849, 7.522, 23.596], [1.158, 7.523, 22.068], [8.994, 9.272, 23.171], [2.598, 7.521, 23.594], [10.242, 9.282, 21.585], [10.242, 5.781, 21.585], [0.079, 9.277, 19.284], [0.696, 7.407, 19.934], [8.957, 0.158, 19.493], [8.066, 1.975, 16.496], [2.271, 5.771, 21.782], [3.68, 3.76, 17.304], [6.408, 7.523, 22.07], [10.244, 6.313, 17.409], [6.408, 0.522, 22.07], [4.654, 1.843, 17.658], [7.521, 5.772, 21.784], [10.29, 7.528, 23.541], [3.928, 6.979, 18.944], [3.744, 2.272, 23.172], [4.993, 2.278, 21.588], [5.039, 4.027, 23.543], [5.039, 0.524, 23.542], [4.992, 5.781, 21.587], [5.946, 9.122, 14.839], [4.33, 7.173, 15.817], [5.593, 8.345, 10.82], [10.246, 1.15, 13.812], [7.56, 5.852, 18.472], [5.351, 9.321, 17.96], [0.346, 4.117, 17.048], [7.135, 7.559, 11.578], [2.227, 9.916, 14.761], [10.401, 7.778, 16.312], [5.129, 9.647, 12.962], [2.397, 5.327, 17.164], [6.425, 4.026, 20.092], [8.145, 4.071, 16.502], [3.488, 3.129, 15.248], [4.196, 0.459, 14.248], [5.12, 2.444, 13.951], [2.42, 9.09, 18.624], [7.103, 6.47, 15.863], [5.888, 7.373, 15.071]]}, "structure_after_r2SCAN": {"cell_angstrom": [10.5, 10.5, 29.0], "elements": "O Si O Si O O O Si Si Si Si O O O O O O O Si O O O O O O O O Si Si O O O Si Si Si Si O O O O O Si O Si Si O O Si O O O Si Si Si O O Si O O O O O O O O O O Si Si O O Si O O O Hf Hf O O O O Hf Hf O O Hf O O O Hf Hf O Hf O O O O O O Hf Hf Hf O Hf Hf O O O O O O O O O Hf Hf Hf O O O O Hf Hf O O O Hf O O Hf O Hf Hf O Hf O O O O Hf O O O O O O O Al O O Tm Al Tm Al Tm O O O O O Tm O O Al", "tags": "00011100100010000111001100100010110000110000111000011111110011111011111012211122112222122111112111222211121111111112222122222211112121212212222211111111111111111111", "positions_angstrom": [[5.39, 8.342, 6.035], [2.246, 3.444, 6.119], [2.34, 6.485, 8.103], [1.974, 2.961, 14.27], [9.11, 5.253, 10.864], [0.548, 7.863, 12.278], [1.194, 2.421, 5.401], [0.856, 8.887, 6.617], [7.783, 4.537, 10.303], [4.861, 2.137, 6.733], [2.404, 6.354, 6.474], [0.125, 1.775, 7.726], [9.876, 10.037, 10.4], [1.341, 10.381, 6.18], [5.27, 7.155, 8.35], [6.27, 3.005, 6.745], [5.158, 4.375, 8.594], [3.129, 3.661, 10.142], [0.503, 0.652, 10.914], [3.089, 8.653, 12.887], [3.773, 2.955, 5.826], [7.704, 4.504, 8.629], [8.406, 8.301, 12.288], [3.975, 5.46, 11.804], [3.962, 6.274, 6.105], [1.108, 8.76, 8.215], [2.419, 7.917, 10.39], [6.443, 4.4, 7.598], [5.823, 9.786, 6.648], [7.312, 9.922, 6.06], [7.359, 0.496, 10.272], [1.628, 7.661, 5.879], [5.513, 5.479, 12.329], [7.11, 5.175, 16.739], [0.986, 2.712, 8.706], [5.941, 8.342, 9.206], [6.418, 5.698, 6.606], [5.719, 9.681, 8.277], [10.266, 1.57, 11.978], [10.349, 9.83, 13.695], [4.353, 1.982, 8.284], [0.433, 1.247, 6.223], [5.031, 0.62, 6.175], [8.786, 10.09, 6.612], [9.772, 8.358, 13.239], [6.207, 1.063, 12.443], [1.682, 10.188, 11.476], [1.553, 7.498, 9.116], [9.752, 8.802, 6.349], [9.444, 0.815, 5.76], [1.853, 4.984, 5.784], [2.766, 4.377, 11.568], [0.129, 5.218, 10.304], [1.91, 8.601, 11.792], [1.378, 1.421, 14.223], [2.688, 3.27, 12.742], [6.715, 1.74, 11.086], [5.337, 2.425, 10.531], [0.121, 3.906, 9.353], [8.699, 10.322, 8.228], [7.636, 8.384, 9.612], [6.664, 5.674, 10.987], [5.941, 6.942, 12.988], [0.252, 6.632, 9.534], [1.308, 1.609, 9.854], [2.088, 3.343, 7.718], [1.334, 5.092, 11.373], [8.428, 9.915, 9.727], [4.455, 3.135, 9.398], [7.684, 3.058, 10.927], [8.885, 1.626, 14.59], [5.295, 6.881, 6.748], [6.262, 0.249, 19.731], [7.794, 0.408, 23.317], [7.466, 9.158, 21.504], [5.468, 5.601, 19.122], [4.217, 8.87, 19.346], [7.436, 2.207, 18.41], [10.235, 0.413, 23.266], [4.938, 9.164, 21.308], [9.53, 7.492, 14.545], [2.812, 7.153, 16.943], [1.104, 3.908, 21.793], [2.543, 3.906, 23.319], [4.984, 7.412, 23.266], [8.94, 5.658, 22.893], [9.985, 4.062, 19.042], [7.794, 3.908, 23.322], [2.217, 2.158, 21.505], [5.475, 2.14, 19.213], [5.237, 0.06, 16.106], [3.758, 0.444, 19.51], [2.463, 0.694, 18.113], [0.896, 0.534, 19.495], [2.544, 0.407, 23.319], [4.069, 3.879, 19.042], [10.098, 9.068, 17.136], [6.109, 1.785, 15.395], [7.466, 2.159, 21.506], [3.689, 5.657, 22.894], [3.69, 9.156, 22.893], [6.354, 3.909, 21.794], [3.145, 10.348, 16.367], [9.52, 6.095, 19.125], [7.324, 9.406, 18.632], [2.216, 9.158, 21.504], [1.925, 2.594, 17.514], [5.525, 4.739, 17.079], [7.252, -0.025, 16.865], [8.695, 7.961, 19.116], [5.895, 4.206, 13.127], [9.813, 2.005, 17.286], [1.5, 7.99, 15.652], [0.827, 3.913, 14.76], [9.288, 2.045, 19.174], [1.103, 0.408, 21.794], [8.94, 2.158, 22.894], [10.235, 3.913, 23.263], [10.189, 2.165, 21.309], [6.062, 7.618, 19.688], [7.795, 7.408, 23.318], [1.104, 7.408, 21.791], [8.939, 9.158, 22.893], [2.544, 7.406, 23.317], [10.188, 9.167, 21.307], [10.188, 5.667, 21.308], [0.011, 9.157, 19.042], [0.645, 7.281, 19.653], [8.883, 0.039, 19.255], [7.986, 1.88, 16.282], [2.216, 5.656, 21.504], [3.568, 3.693, 17.141], [6.354, 7.408, 21.793], [10.141, 6.207, 17.183], [6.353, 0.407, 21.792], [4.543, 1.755, 17.453], [7.467, 5.657, 21.507], [10.235, 7.413, 23.264], [3.858, 6.876, 18.692], [3.689, 2.157, 22.895], [4.939, 2.164, 21.31], [4.984, 3.912, 23.266], [4.985, 0.409, 23.265], [4.938, 5.666, 21.309], [5.888, 9.062, 14.704], [4.222, 7.1, 15.625], [5.58, 8.343, 10.796], [10.179, 1.102, 13.66], [7.484, 5.736, 18.247], [5.285, 9.22, 17.719], [0.238, 4.027, 16.84], [7.088, 7.496, 11.547], [2.147, 9.846, 14.611], [10.297, 7.665, 16.11], [5.095, 9.597, 12.848], [2.277, 5.238, 16.947], [6.374, 3.919, 19.819], [8.095, 3.982, 16.276], [3.38, 3.062, 15.101], [4.108, 0.405, 14.073], [5.003, 2.394, 13.8], [2.325, 8.98, 18.386], [7.029, 6.39, 15.68], [5.802, 7.327, 14.969]]}, "notes_on_the_results": {"known_limit": "Where our DFT code holds a lanthanide's 4f shell in the core, it uses pslibrary's PAW files with an added f projector. That projector was set by agreement with VASP, so a repeat in VASP isn't wholly independent. "}, "run_times": ["melt and quench of 2 cells with the learned potential PET-MAD, 64 runs (164 atoms): 3,037 to 5,929 s each on 4 vCPUs (AMD EPYC, Intel Xeon).", "r²SCAN relaxation in our DFT code, 127 runs (164 atoms): 94 to 840 s each on 16 vCPUs (AMD EPYC, Intel Xeon).", "HSE06 single point in our DFT code, 4 runs (164 atoms): 530 to 1,198 s each on 16 vCPUs (AMD EPYC, Intel Xeon)."]}